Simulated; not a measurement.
{"formula": "HgZn3O4", "space_group": "Pmn2_1", "property": "infrared spectrum", "method": {"name": "r²SCAN, from the harmonic vibrations at Γ and the Born charges", "program": "dft", "known_error": "In our tests of r²SCAN on 200 measured infrared and Raman lines of 41 crystals, half of the frequencies were within 1.6% and nine in ten within 7%, soft ones worst, but no intensity was compared with a measurement."}, "notes": ["By symmetry, the optical modes are 10A2, seen in Raman spectra alone; and 13A1 + 9B1 + 13B2, seen in both Raman and infrared spectra.", "Only a few kinds of bond are examined in naming a mode's motion, so it may also stretch others.", "The lines are at their harmonic, transverse frequencies. Stability away from Γ wasn't calculated. Intensities are areas, averaged over directions and for a mole of the formula as it's written. A relative one has the largest as 100, and is null where symmetry forbids the line. Brackets give the direction of the field that is absorbed. Only the main shares of the kinetic energy are given.", "The remaining notes are on the crystal's structure and ground state.", "The ground state's two gaps alone don't show whether spin–orbit coupling has inverted the bands.", "The gap of an oxide of Zn, Cd, In or tetravalent Sn in r²SCAN is often half the real one."], "caution": "Some of these results are doubtful; see the notes after them.", "structure": {"cell": {"a": 6.677, "b": 5.777, "c": 5.411}, "sites": [["Hg", "2a", 0, 0.1637, 0], ["Zn", "2a", 0, 0.8217, 0.4977], ["Zn", "4b", 0.2486, 0.336, 0.4956], ["O", "2a", 0, 0.157, 0.4234], ["O", "2a", 0, 0.7935, 0.861], ["O", "4b", 0.2266, 0.6501, 0.3578]], "relaxed_in": "r²SCAN", "starting_structure": "a calculated one from the Alexandria database"}, "values": {"infrared_active_lines": 35, "strongest_line_cm-1": null}, "ground_state": {"method": "r²SCAN", "program": "dft", "energy_above_hull_meV_per_atom": 54, "magnetic_order": "none"}, "notes_on_the_results": {"notes": ["In r²SCAN the least direct gap is only 0.11 eV, under our limit of 0.3 eV, below which the response to a field may not be converged. So the spectrum's numbers are only as calculated, and none but the number of lines counts as a value.", "The second strongest line, at 316 cm⁻¹, is 93% as strong as the strongest, so a small error could make them change places.", "The Born charges, as means over directions and each element's atoms, are 2.70 for Hg, 2.26 for Zn and −2.37 for O.", "Spin–orbit coupling may invert the bands, and these values, which leave it out, could then be far off."]}, "run_times": {"this_property": ["r²SCAN DFPT Γ-point phonons, permittivity and Born charges with their ground state (16 atoms, 200 k-points, 1,680-point k-mesh for the density and further k-points of its own for the field's response): 12 s on one H100 GPU."]}}